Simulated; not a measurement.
{"formula": "Sc2NbCo5Si2", "space_group": "P4/mbm", "property": "relaxed structure and formation energy", "method": {"name": "r²SCAN", "program": "dft", "known_error": "On magnetic metals in our tests, it missed measured formation enthalpies by 0.08 eV per atom and volumes by 2% on average. Its competing phases and elements may have used any of our builds. Put on one zero, their energies agreed within 0.13 meV per atom in nine of ten, but about one magnetic run in fifty ended in another state."}, "notes": ["A learned potential took the relaxation's first steps, and DFT finished it. No distortion of lower symmetry was looked for, except any that an order of spins or orbitals brings, so the crystal may be unstable against one.", "The hull is built from a list of measured and predicted phases of these elements, in the same method. Most of those were relaxed by a learned potential and then loosely by DFT, which in a few left the potential's cell as it was.", "In our tests the cohesive energies of 22 transition metals missed by 0.4 eV per atom on average, and a compound carries its elements' errors in proportion.", "The states at the Fermi level are averaged over about 0.1 eV.", "A label such as Co1 counts that element's sites, in the structure's order.", "Our list of phases has no other structure of this formula, so none was compared.", "r²SCAN puts the magnetic metals Cr, Fe and Co too low in energy beside many of their compounds, so one that has been made can seem unstable, most of all where that element is among its competing phases. In our tests, the formation energies of CoSb, Co₂P, Zr₂Co, HfCo₂, FeGe, FeSi and Cr₃Si lay about 0.1 to 0.2 eV per atom above measured ones, but those of Pt's alloys with Cr or Fe (CrPt₃, FePt, FePt₃ and Fe₃Pt) lay about as far below.", "r²SCAN can give a metal moments that are too large, or that the real one lacks, and can choose the wrong order."], "caution": "Some of these results are doubtful; see the notes after them.", "values": {"formation_energy_eV_per_atom": -0.443, "energy_above_hull_meV_per_atom": 82, "cohesive_energy_eV_per_atom": 5.19, "band_gap_eV": 0.0, "states_at_fermi_level_per_eV_per_atom": 0.34, "unenhanced_sommerfeld_coefficient_mJ_per_K2_per_mol_of_atoms": 0.8, "density_g_per_cm3": 6.5, "volume_Å3_per_atom": 13.64, "magnetic_order": "ferromagnetic", "kind_of_order_is_decided_in_this_method": false, "net_moment_μB_per_formula_unit": 3.44, "dimensions_of_bonding": 3, "is_polar": false, "nearest_neighbours_Å": {"Co–Si": 2.25, "Nb–Co": 2.58, "Sc–Si": 2.67}, "neighbours": {"Sc": "3 Si (1 at 2.67 and 2 at 2.79 Å), 10 Co (2 at 2.79, 4 at 2.91 and 4 at 2.93 Å), 2 Sc at 3.19 Å and 2 Nb at 3.42 Å", "Nb": "8 Co at 2.58 Å, 2 Nb at 3.19 Å and 4 Sc at 3.42 Å", "Co1": "4 Si at 2.25 Å, 4 Co at 2.74 Å and 4 Sc at 2.79 Å", "Co2": "2 Si at 2.29 Å (88° apart), 2 Nb at 2.58 Å, 3 Co (1 at 2.74 and 2 at 2.87 Å) and 4 Sc (2 at 2.91 and 2 at 2.93 Å)", "Si": "6 Co (2 at 2.25 and 4 at 2.29 Å) and 3 Sc (1 at 2.67 and 2 at 2.79 Å)"}, "shortest_distances_of_other_pairs_Å": {"Si–Si": 3.18, "Nb–Si": 3.68}, "lowest_mixture_of_other_formulas": [{"formula": "ScCo2", "space_group": "Fd-3m", "share_of_atoms": 0.327, "formation_energy_eV_per_atom": -0.275, "structure_is_from": "the Materials Project"}, {"formula": "NbCoSi", "space_group": "Pnma", "share_of_atoms": 0.3, "formation_energy_eV_per_atom": -0.69, "structure_is_from": "the Materials Project"}, {"formula": "Sc6Co16Si7", "space_group": "Fm-3m", "share_of_atoms": 0.264, "formation_energy_eV_per_atom": -0.541, "structure_is_from": "the Materials Project"}, {"formula": "ScCoSi", "space_group": "Pnma", "share_of_atoms": 0.109, "formation_energy_eV_per_atom": -0.785, "structure_is_from": "the Materials Project"}], "energy_above_that_mixture_meV_per_atom": 82}, "structure": {"cell": {"a": 9.253, "c": 3.187}, "sites": [["Sc", "4g", 0.1747, 0.6747, 0], ["Nb", "2a", 0, 0, 0], ["Co", "2c", 0, 0.5, 0.5], ["Co", "8j", 0.0623, 0.2105, 0.5], ["Si", "4g", 0.3784, 0.8784, 0]], "relaxed_in": "r²SCAN", "before_relaxation": {"source": "a calculated one from the Alexandria database", "space_group": "P4/mbm", "cell": {"a": 9.008, "c": 3.347}, "sites": [["Sc", "4g", 0.1743, 0.6743, 0], ["Nb", "2a", 0, 0, 0], ["Co", "2c", 0, 0.5, 0.5], ["Co", "8j", 0.067, 0.2115, 0.5], ["Si", "4g", 0.3781, 0.8781, 0]]}}, "notes_on_the_results": {"notes": ["The formation energy is relative to hcp Sc (ferromagnetic in r²SCAN, unlike the real metal; the moments lower that metal by about 40 meV per Sc atom), bcc Nb, ferromagnetic fcc Co (lower in r²SCAN than its usual form) and diamond Si.", "The magnetic order is undecided, since the lowest states are too close to rank with confidence."]}, "run_times": {"relaxation_and_ground_state": ["The learned potential PET-OMat, first guess at the structure, which DFT may not use (20 atoms): 10 s on 4 vCPUs (AMD EPYC).", "r²SCAN single point, 3 runs (20 atoms): from 24 s (112 k-points, light settings) to 44 s (112 k-points, spin-polarised, light settings) on 4 vCPUs (Intel Xeon), summing to 1.7 min.", "r²SCAN single point, 18 runs (spin-polarised): from 10 s (20 atoms, 144 k-points, light settings) to 1.9 min (40 atoms, 56 k-points, light settings) on 16 vCPUs (Intel Xeon), summing to 13 min.", "r²SCAN relaxation, 5 runs (spin-polarised): from 44 s (20 atoms, 144 k-points, 7 steps) to 5.2 min (40 atoms, 162 k-points, 7 steps) on 16 vCPUs (Intel Xeon), summing to 12 min.", "r²SCAN single point with band energies (20 atoms, 324 k-points, bands at 108 k-points, spin-polarised): 50 s on 16 vCPUs (Intel Xeon).", "Together these used 6.9 vCPU-hours."]}}